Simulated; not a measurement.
{"formula": "ReTc2N", "space_group": "P-6m2", "property": "plasma frequency and Fermi velocity", "method": {"name": "r²SCAN", "program": "The DFT code and BoltzTraP2 26.3.1", "known_error": "In our tests on 28 metals, its plasma frequencies missed the measured ones by 13% in the median and were mostly too high, most of all in the magnets Fe and FeSn, at 1.7 and 2.6 times the measured."}, "notes": ["BoltzTraP2 interpolated the bands from 336 irreducible k-points. The sums over the Fermi surface are at 300 K, without spin–orbit coupling. The plasma frequency is Drude's, unscreened. All electrons are taken to have one mean free path λ, which isn't calculated. Correlations that make electrons heavier are left out."], "structure": {"cell": {"a": 2.802, "c": 7.061}, "sites": [["Re", "1a", 0, 0, 0], ["Tc", "2h", "1/3", "2/3", 0.3043], ["N", "1b", 0, 0, 0.5]], "relaxed_in": "r²SCAN", "starting_structure": "a calculated one from the Open Quantum Materials Database"}, "values": {"plasma_frequency_eV": 6.03, "rms_fermi_velocity_1e5_m_per_s": 6.21, "resistivity_times_mean_free_path_1e-16_ohm_m2": 8.55, "lowest_plasma_frequency_eV": 5.32, "highest_plasma_frequency_eV": 7.25, "resistivity_times_mean_free_path_along_best_axis_1e-16_ohm_m2": 6.02, "resistivity_times_mean_free_path_along_worst_axis_1e-16_ohm_m2": 10.8}, "ground_state": {"method": "r²SCAN", "program": "dft", "energy_above_hull_meV_per_atom": 0, "magnetic_order": "none"}, "notes_on_the_results": {"notes": ["The plasma frequency is 5.32 eV in the ab plane and 7.25 along c, with a root mean square of 6.03. On their own k-mesh, these sums have 0.43 states per eV and atom at the Fermi level.", "The resistivity times λ is 10.8 × 10⁻¹⁶ Ω m² in the ab plane and 6.02 along c, with a harmonic mean of 8.55."]}, "run_times": {"this_property": ["r²SCAN single point with band energies, 3 runs (4 atoms, 1,176 k-points): from 12 s (bands at 132 k-points) to 26 s (bands at 320 k-points) on 4 vCPUs (Intel Xeon), summing to 53 s.", "BoltzTraP2, band interpolation and Boltzmann transport, 2 runs (4 atoms, 6 bands): 12 s (132 irreducible k-points) and 12 s (336 irreducible k-points) on 4 vCPUs (AMD EPYC).", "Together these used 5.1 vCPU-minutes."]}}